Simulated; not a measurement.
{"formula": "KNaGeO3", "space_group": "Pna2_1", "property": "spontaneous polarisation and its reversal", "method": {"name": "r²SCAN, by the Berry phase along a path from a relaxed non-polar structure, at 0 K", "program": "The DFT code, with our own scripts for that structure, the path, the branch and the barrier", "known_error": "In our tests on 22 ferroelectric phases, the polarisation at 0 K was typically 28% from the one measured at finite temperature and usually too high, by half or more in all five with barriers under 5 meV per atom. At worst it was 6.6 times the measured one in SrBi₂Ta₂O₉ and 3.5 times in Sn₂P₂S₆, or 1.9 and 2.3 times other published values, which we took up only after seeing those misses. No measurement tests the barrier or the field."}, "notes": ["The polarisation is the change from the reference, a non-polar structure halfway to the reversed crystal, on the one branch that the Berry phase follows over 7 points of a path from there to the crystal, which are interpolated and not relaxed. It is the charge that this route carries, and one that moves other atoms, or turns whole molecules, can give another size or the opposite sign.", "The reference was relaxed with its symmetry held, and is given with its own axes, origin and order of sites.", "The shifts of the crystal's sites run from the reference to the crystal, and are measured from the mean of the O atoms.", "The reference is the top of the path. Another route could be easier.", "The ideal field comes from the path's steepest slope of the energy against the polarisation, with the whole crystal turning over at once. Real crystals switch at far lower fields, by moving the walls between domains, if they don't break down first.", "Of four far references that were found, DFT was given only the one that a learned potential, PET-OMat, chose after relaxing each itself. No value here is the potential's.", "References were sought only in the crystal's primitive cell. An antipolar order that needs a larger cell wasn't tried, and could lie far lower, even below the crystal.", "The remaining notes are on the crystal's structure and ground state.", "The gap in r²SCAN is typically 20 to 30% too narrow, by our tests."], "caution": "Some of these results are doubtful; see the notes after them.", "values": {"spontaneous_polarisation_μC_per_cm2": 40.1, "switching_barrier_upper_bound_meV_per_atom": 48.3, "polar_well_depth_upper_bound_meV_per_atom": 48.3, "ideal_switching_field_upper_bound_MV_per_cm": 24.3, "its_components_along_the_axes_μC_per_cm2": {"c": -40.1}, "quanta_between_branches_μC_per_cm2": {"c": 21.8}, "shifts_along_the_polarisation_Å": {"K": 0.29, "Na": 0.21, "Ge": 0.4, "O1": -0.2, "O2": 0.08, "O3": 0.12}, "reference_band_gap_eV": 3.92, "reference_energy_above_the_crystal_meV_per_atom": 48.3, "reference_structure": {"space_group": "Pnma", "cell": {"a": 7.522, "b": 4.123, "c": 10.889}, "sites": [["K", "4c", 0.1452, 0.25, 0.2416], ["Na", "4c", 0.1149, 0.25, 0.9253], ["Ge", "4c", 0.1156, 0.25, 0.5626], ["O", "4c", 0.0929, 0.25, 0.7198], ["O", "4c", 0.3261, 0.25, 0.4986], ["O", "4c", 0.4224, 0.25, 0.0371]]}}, "structure": {"cell": {"a": 6.89, "b": 10.643, "c": 4.765}, "sites": [["K", "4a", 0.1153, 0.2351, 0], ["Na", "4a", 0.1221, 0.9175, 0.0165], ["Ge", "4a", 0.1296, 0.5501, 0.9772], ["O", "4a", 0.0839, 0.531, 0.6031], ["O", "4a", 0.1341, 0.7078, 0.0444], ["O", "4a", 0.1633, 0.9614, 0.5352]], "relaxed_in": "r²SCAN", "starting_structure": "a calculated one from the Materials Project"}, "ground_state": {"method": "r²SCAN", "program": "dft", "energy_above_hull_meV_per_atom": 0, "magnetic_order": "none"}, "notes_on_the_results": {"notes": ["The path has a gap at every point that was calculated.", "The search went on to far references, which take a large shear, or a shift of over 1.2 Å for some atom or 0.56 Å as a root mean square, but any that DFT was given couldn't be relaxed, or changed too far as it relaxed."]}, "run_times": {"this_property": ["r²SCAN relaxation, 5 runs (24 atoms): from 7 s (36 k-points, 2 steps) to 34 s (120 k-points, 2 steps) on 16 vCPUs (Intel Xeon), summing to 2.0 min.", "r²SCAN single point (24 atoms, 120 k-points): 12 s on 16 vCPUs (Intel Xeon).", "r²SCAN single point with band energies (24 atoms, 36 k-points, bands at 67 k-points): 16 s on 16 vCPUs (Intel Xeon).", "r²SCAN single point with band energies (24 atoms, 36 k-points, bands at 4 k-points): 27 s on 4 vCPUs (Intel Xeon).", "r²SCAN single point with Berry-phase polarisation, 7 runs (24 atoms, 72 k-points): 23 to 59 s each on 4 vCPUs (Intel Xeon), summing to 5.7 min.", "The learned potential PET-OMat, screening of polarisation-switching paths (24 atoms, 4 paths): 72 s on 4 vCPUs (AMD EPYC).", "Together these used 69 vCPU-minutes."]}}